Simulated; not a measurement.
{"subject": "Diffusion of one Rh adatom at a B step (with a triangular microfacet) of Pd(111)", "series": ["Adatoms at a B step (with a triangular microfacet) of Pd(111), in which the adatom changes", "Rh adatoms at a B step (with a triangular microfacet) of metals' close-packed faces, in which the substrate's metal changes"], "substrate": "The cell has Pd₉₆ and one adatom, in 10.96 × 12.85 Å at 90°, and is 24.9 Å high. It was cut from the fcc crystal (a = 3.875 Å in PBEsol), with close-packed rows along x, and its lowest 48 atoms are held. The slab is the vicinal (3 3 2) face, whose straight steps have no kinks and lie only five or six rows apart. The clean slab was relaxed in each semilocal method, also from one random shake, which found nothing lower by over 0.02 eV. No other reconstruction was tried, whatever the real face does.", "method": {"PBEsol": "Plane-wave PAW in the DFT code, with a cutoff of 420 eV (the middle of a smooth one), 3 × 3 k-points centred on Γ, Gaussian smearing of 0.15 eV extrapolated to zero, and a dipole correction. Spin is collinear, with a free moment. Each site and saddle is converged to 0.03 eV/Å on DFT's own forces, and each saddle's DFT curvature along its path is negative or nearly zero, unless a doubt says otherwise. Forces had an SCF tolerance of 1e-6 eV an atom, which is looser than the default. Each energy had the default, and the program's search for lower electronic states. In a magnetic slab that search keeps the order of the slab's moments.", "r²SCAN+rVV10": "Converged in the same way at its own lattice constant (+0.4%), with a cutoff of 450 eV. Its points began at PBEsol's, and it had no search of its own for other sites or paths.", "RPBE": "Converged in the same way at its own lattice constant (+2.7%), with a cutoff of 420 eV. Its points began at PBEsol's, and it had no search of its own for other sites or paths.", "search": "The learned potential PET-MAD-S v1.6.0, corrected to this case's 34 PBEsol points, proposed the structures. From 19 unlike places it found 7 sites and traced 4 paths between sites, and 3 exchanges with one surface atom, of which DFT followed the lowest if it came within about 0.6 eV of the hops. Every energy here is DFT's, but which sites a saddle joins, and the stability of each point in other directions, rest on that corrected potential.", "left_out": "The energies have no zero-point or thermal part, and no spin–orbit coupling. The cell is neutral, and the surface has no defects but those named."}, "known_errors": ["Against 5 measured barriers along steps, r²SCAN+rVV10's median error is 35% (0.27 eV), and against 10 measured Ehrlich–Schwoebel barriers it is 0.15 eV (120% of their mean size), with 0.68 eV the worst. PBEsol's are 39% and 136%, and RPBE's 30% and 98%. Always guessing the median measured value would err by 18% and 0.05 eV (44%), so both miss our marks. It was noticed afterwards that one measured descent probably counts from a trap at the step's brink. Counted so, r²SCAN+rVV10's median error falls to 0.10 eV (85%), which still misses. Real steps have kinks, at which descent can be easier. On flat faces, mostly of metals, r²SCAN+rVV10's barriers have a median error of 26% against 87 measurements, which misses our mark of 20%.", "Against 26 measured adsorption energies of metal atoms, nearly all on metals, r²SCAN+rVV10's median error is 26% (0.53 eV; always guessing the measured median gives 15%), and it binds too strongly in 21. That misses our mark of 10%.", "A harder search from other starts, begun on another potential, was made for 7 random cases of this sort (1 slower one had not ended, and may do worse). It changed none of 27 barriers by over 0.03 eV, and 1 more had a value in only one of the searches. Rearranged structures are only met by chance, and it met one over 0.1 eV below the usual search's lowest in none of those cases.", "In 4 random cases at steps, one more layer with a finer k-mesh and more vacuum changed barriers by a mean of 0.02 eV (4% of their mean size) and at most 0.05 eV, and adsorption energies by a mean of 0.01 eV (1% or less of their mean size) and at most 0.01 eV. It changed one case's Ehrlich–Schwoebel barriers by more, from +0.09 to -0.06 eV by a hop, and from -0.07 to -0.16 by exchange. Wider terraces weren't tried. "], "meanings": "An adsorption energy is from the clean slab and the free atom, and is negative where the atom binds. The terrace's hop runs along the step, between the first and second rows behind the edge's own. A barrier for descending counts from the lowest site at the brink, or from the terrace's if the brink has none. An Ehrlich–Schwoebel barrier is the descent's saddle less that of the terrace's hop. In an exchange the adatom takes the place of an atom of the edge, and pushes it out to the step's foot. Exchange on the terrace and along the foot isn't covered, though on some (100) faces it is the terrace's easier move.", "doubts": ["Some of these results are doubtful; see the notes after them."], "energies_eV": {"barrier for hopping on the terrace": {"PBEsol": 0.093, "r²SCAN+rVV10": 0.088, "RPBE": 0.102}, "barrier for hopping along the step's foot": {"PBEsol": 0.512, "r²SCAN+rVV10": 0.437, "RPBE": 0.393}, "barrier for descending by a hop": {"PBEsol": 0.773, "r²SCAN+rVV10": 0.711, "RPBE": 0.611}, "Ehrlich–Schwoebel barrier, by a hop": {"PBEsol": 0.667, "r²SCAN+rVV10": 0.647, "RPBE": 0.507}, "barrier for descending by exchange": {"PBEsol": 0.077, "r²SCAN+rVV10": 0.085, "RPBE": 0.078}, "Ehrlich–Schwoebel barrier, by exchange": {"PBEsol": -0.03, "r²SCAN+rVV10": 0.021, "RPBE": -0.027}, "energy at the step's foot, from the terrace": {"PBEsol": -1.091, "r²SCAN+rVV10": -0.992, "RPBE": -0.804}, "adsorption energy at the step's foot": {"PBEsol": -5.342, "r²SCAN+rVV10": -4.629, "RPBE": -3.835}, "adsorption energy in the rearranged structure": {"PBEsol": -5.689}}, "agreement_between_methods": ["The barrier for hopping along the step's foot spans 0.119 eV among these 3 methods, or 27% of their mean size.", "They disagree on the sign of the Ehrlich–Schwoebel barrier, by exchange.", "The adsorption energy at the step's foot spans 1.507 eV among these 3 methods, or 33% of their mean size.", "Of descent by a hop and descent by exchange, descent by exchange is lower in PBEsol, r²SCAN+rVV10 and RPBE."], "rates_per_second": {"about": "At 25, 100, 250 and 400 °C, for crossing one copy of that saddle from the site that its barrier counts from, by transition-state theory with no tunnelling or recrossing. Every method takes PBEsol's prefactors, which treat the adatom alone, on a held slab, as a quantum harmonic oscillator. The prefactors haven't been checked against measurements, and an error of 0.1 eV in a barrier changes a rate 49-fold at 25 °C and 5.6-fold at 400 °C.", "hopping on the terrace": {"prefactor": "2.2e12, 2.2e12, 2.2e12, 2.2e12 (from vibrations of 2.8, 3.1 and 5.4 THz at the site, and 4.0 and 5.3 THz across the saddle)", "note": "The barrier is under 3 kT from 100 °C in PBEsol and r²SCAN+rVV10, and from 250 °C in RPBE. The motion is then no longer by separate hops, and the rate is only a scale.", "PBEsol": "5.8e10, 1.2e11, 2.8e11, 4.4e11", "r²SCAN+rVV10": "7.1e10, 1.4e11, 3.1e11, 4.8e11", "RPBE": "4.1e10, 9.1e10, 2.3e11, 3.7e11", "fastest_over_slowest": "1.7, 1.5, 1.4, 1.3"}, "hopping along the step's foot": {"prefactor": "2.1e12, 2.1e12, 2.1e12, 2.1e12 (from vibrations of 2.7, 4.0 and 4.7 THz at the site, and 4.5 and 5.3 THz across the saddle)", "PBEsol": "4.7e3, 2.6e5, 2.5e7, 3.1e8", "r²SCAN+rVV10": "8.6e4, 2.6e6, 1.3e8, 1.1e9", "RPBE": "4.8e5, 1.0e7, 3.5e8, 2.4e9", "fastest_over_slowest": "1.0e2, 40, 14, 7.8"}, "descending by a hop": {"prefactor": "2.1e12, 2.1e12, 2.1e12, 2.1e12 (from vibrations of 2.9, 2.9 and 5.4 THz at the site, and 4.1 and 5.2 THz across the saddle)", "PBEsol": "1.8e-1, 7.6e1, 7.5e4, 3.4e6", "r²SCAN+rVV10": "2.0e0, 5.2e2, 3.0e5, 9.9e6", "RPBE": "9.9e1, 1.2e4, 2.7e6, 5.6e7", "fastest_over_slowest": "5.5e2, 1.5e2, 36, 16"}, "descending by exchange": {"prefactor": "2.2e12, 2.2e12, 2.2e12, 2.2e12 (assumed to be that for hopping on the terrace, so these rates may be tenfold off or more)", "note": "The barrier is under 3 kT from 25 °C in PBEsol, and from 100 °C in r²SCAN+rVV10 and RPBE. The motion is then no longer by separate hops, and the rate is only a scale.", "PBEsol": "1.1e11, 2.0e11, 3.9e11, 5.7e11", "r²SCAN+rVV10": "7.9e10, 1.5e11, 3.3e11, 5.0e11", "RPBE": "1.0e11, 1.9e11, 3.8e11, 5.6e11", "fastest_over_slowest": "1.4, 1.3, 1.2, 1.1"}}, "sites_and_saddles_in_PBEsol": {"terrace site": {"nearest_neighbours_A": "2 Pd at 2.46, 1 Pd at 2.48", "distance_beyond_the_edge's_row_A": -3.0, "height_over_the_edge's_row_A": 1.92, "most_displaced_atom_of_the_slab": "Pd, by 0.10 Å", "adatom's_Bader_charge_e": 0.12, "adatom's_Hirshfeld_moment_muB": 1.05, "cell's_moment_muB": 5.55, "change_in_the_work_function_eV": -0.32, "atoms_around_the_adatom_A": "Rh 0.00 0.00 0.00; Pd 1.46 1.04 -1.69; Pd -1.46 1.04 -1.69; Pd 0.00 -1.36 -2.07; Pd 0.00 3.26 -1.34; Pd 2.74 -1.31 -2.05; Pd -2.74 -1.31 -2.05"}, "saddle on the terrace": {"energy_over_the_terrace_site_eV": 0.093, "nearest_neighbours_A": "2 Pd at 2.42, 1 Pd at 2.77, 1 Pd at 2.83", "distance_beyond_the_edge's_row_A": -3.46, "height_over_the_edge's_row_A": 1.86, "most_displaced_atom_of_the_slab": "Pd, by 0.24 Å", "adatom's_Bader_charge_e": 0.12, "adatom's_Hirshfeld_moment_muB": 1.16, "cell's_moment_muB": 6.12, "change_in_the_work_function_eV": -0.3, "adatom's_rough_share_of_the_motion_along_the_path": 0.96, "atoms_around_the_adatom_A": "Rh 0.00 0.00 0.00; Pd -0.82 -0.98 -2.05; Pd 0.76 1.64 -1.61; Pd 1.93 -0.82 -1.80; Pd -2.00 1.38 -1.46; Pd 0.63 -3.18 -2.33; Pd 3.43 1.47 -1.54; Pd -0.72 3.79 -1.22; Pd 0.63 0.34 -3.99; Pd -3.50 -0.87 -1.93"}, "site at the brink": {"energy_over_the_terrace_site_eV": -0.013, "nearest_neighbours_A": "3 Pd at 2.47", "distance_beyond_the_edge's_row_A": -1.45, "height_over_the_edge's_row_A": 1.88, "most_displaced_atom_of_the_slab": "Pd, by 0.13 Å", "adatom's_Bader_charge_e": 0.11, "adatom's_Hirshfeld_moment_muB": 1.17, "cell's_moment_muB": 6.44, "change_in_the_work_function_eV": -0.31, "atoms_around_the_adatom_A": "Rh 0.00 0.00 0.00; Pd 0.00 1.88 -1.59; Pd -1.43 -0.56 -1.93; Pd 1.43 -0.56 -1.94; Pd -2.72 1.77 -1.58; Pd 2.73 1.77 -1.58; Pd 0.00 -2.83 -2.29; Pd 0.00 0.73 -3.98"}, "saddle of the descent by a hop": {"energy_over_the_terrace_site_eV": 0.76, "nearest_neighbours_A": "2 Pd at 2.38", "distance_beyond_the_edge's_row_A": 0.96, "height_over_the_edge's_row_A": 1.54, "most_displaced_atom_of_the_slab": "Pd, by 0.19 Å", "adatom's_Bader_charge_e": 0.12, "adatom's_Hirshfeld_moment_muB": 1.38, "cell's_moment_muB": 8.96, "change_in_the_work_function_eV": -0.29, "adatom's_rough_share_of_the_motion_along_the_path": 0.96, "atoms_around_the_adatom_A": "Rh 0.00 0.00 0.00; Pd 1.56 -0.65 -1.68; Pd -1.56 -0.65 -1.68; Pd 0.00 -2.88 -1.98; Pd 0.00 0.67 -3.48; Pd 2.76 -2.98 -2.01; Pd -2.76 -2.98 -2.01; Pd 4.17 -0.66 -1.68; Pd -4.17 -0.66 -1.68; Pd 1.37 3.00 -3.17; Pd -1.37 3.00 -3.17; Pd 2.76 0.70 -3.58; Pd -2.76 0.70 -3.58"}, "saddle of the descent by exchange": {"energy_over_the_terrace_site_eV": 0.064, "nearest_neighbours_A": "1 Pd at 2.40, 1 Pd at 2.43, 1 Pd at 2.56, 1 Pd at 2.86", "distance_beyond_the_edge's_row_A": -0.95, "height_over_the_edge's_row_A": 1.58, "most_displaced_atom_of_the_slab": "Pd, by 0.73 Å", "adatom's_Bader_charge_e": 0.1, "adatom's_Hirshfeld_moment_muB": 1.15, "cell's_moment_muB": 7.04, "change_in_the_work_function_eV": -0.22, "adatom's_rough_share_of_the_motion_along_the_path": 0.3, "atoms_around_the_adatom_A": "Rh 0.00 0.00 0.00; Pd -0.41 1.94 -1.36; Pd 1.14 -1.21 -1.78; Pd -1.65 -1.06 -1.64; Pd 2.26 1.17 -1.32; Pd -3.02 1.24 -1.38; Pd -0.31 0.23 -3.65; Pd -0.31 -3.41 -2.11"}, "site at the step's foot": {"energy_over_the_terrace_site_eV": -1.091, "nearest_neighbours_A": "1 Pd at 2.52, 2 Pd at 2.58, 2 Pd at 2.59", "distance_beyond_the_edge's_row_A": 2.3, "height_over_the_edge's_row_A": -0.14, "most_displaced_atom_of_the_slab": "Pd, by 0.19 Å", "adatom's_Bader_charge_e": 0.1, "adatom's_Hirshfeld_moment_muB": 0.94, "cell's_moment_muB": 7.77, "change_in_the_work_function_eV": -0.07, "atoms_around_the_adatom_A": "Rh 0.00 0.00 0.00; Pd 0.00 -0.99 -2.32; Pd 1.39 1.36 -1.69; Pd -1.39 1.36 -1.69; Pd 1.37 -2.18 -0.24; Pd -1.37 -2.18 -0.24; Pd 2.75 -0.92 -2.16; Pd -2.75 -0.92 -2.16; Pd 0.00 3.68 -1.35"}, "saddle along the step's foot": {"energy_over_the_terrace_site_eV": -0.579, "nearest_neighbours_A": "1 Pd at 2.42, 1 Pd at 2.43, 2 Pd at 2.64", "distance_beyond_the_edge's_row_A": 2.21, "height_over_the_edge's_row_A": -0.14, "most_displaced_atom_of_the_slab": "Pd, by 0.24 Å", "adatom's_Bader_charge_e": 0.14, "adatom's_Hirshfeld_moment_muB": 1.23, "cell's_moment_muB": 8.15, "change_in_the_work_function_eV": -0.11, "adatom's_rough_share_of_the_motion_along_the_path": 0.83, "atoms_around_the_adatom_A": "Rh 0.00 0.00 0.00; Pd 0.00 -2.42 -0.13; Pd 0.00 1.58 -1.85; Pd -1.36 -0.85 -2.09; Pd 1.36 -0.85 -2.09; Pd -2.71 -2.21 -0.21; Pd 2.71 -2.21 -0.21; Pd -2.73 1.45 -1.71; Pd 2.74 1.45 -1.71; Pd 0.00 -3.26 -2.63"}, "rearranged structure": {"energy_over_the_terrace_site_eV": -1.439, "nearest_neighbours_A": "1 Pd at 2.56, 1 Pd at 2.58, 1 Pd at 2.63, 1 Pd at 2.65, 1 Pd at 2.66, 1 Pd at 2.68, 2 Pd at 2.70", "distance_beyond_the_edge's_row_A": -0.01, "height_over_the_edge's_row_A": -0.11, "most_displaced_atom_of_the_slab": "Pd, by 2.58 Å, with its neighbours 1 Rh at 2.58, 1 Pd at 2.59, 1 Pd at 2.63, 1 Pd at 2.68, 1 Pd at 2.74 Å", "adatom's_Bader_charge_e": 0.07, "adatom's_Hirshfeld_moment_muB": 0.0, "change_in_the_work_function_eV": -0.05, "atoms_around_the_adatom_A": "Rh 0.00 0.00 0.00; Pd -0.01 -1.07 -2.32; Pd 1.20 2.24 0.47; Pd -1.37 1.37 -1.78; Pd -1.35 -2.27 -0.20; Pd 1.36 -2.28 -0.21; Pd -2.68 0.02 0.13; Pd 1.37 1.29 -1.93; Pd 2.70 0.04 0.13; Pd -2.74 -1.03 -2.29; Pd 2.74 -1.06 -2.29; Pd -0.04 3.67 -1.37"}}, "clean_surface": {"work_function_eV": {"PBEsol": 5.19, "r²SCAN+rVV10": 5.08, "RPBE": 4.87}, "largest_Hirshfeld_moment_of_an_atom_muB": {"PBEsol": 0.0, "r²SCAN+rVV10": 0.47, "RPBE": 0.37}}, "free_atom": {"moment_muB": {"PBEsol": 3.0, "r²SCAN+rVV10": 3.0, "RPBE": 3.0}}, "notes_on_the_results": {"doubts": ["The search met a structure in which the atom has gone beneath the surface, or displaced or reacted with its atoms, and which is 0.35 eV lower in PBEsol. So any barriers are those of a metastable adatom. In PBEsol that structure is the exchange's end.", "For the clean slab, the program warned in PBEsol that it couldn't rule out a lower magnetic state.", "The clean slab is magnetic in r²SCAN+rVV10 (up to 0.47 μB on an atom) and RPBE (up to 0.37 μB on an atom), but not in PBEsol. That magnetism may be an error of the functional, which its values then carry."]}, "run_times": ["r²SCAN+rVV10 relaxation of a bulk metal in the DFT code (1 atoms): 9 s on 8 vCPUs (AMD EPYC).", "r²SCAN+rVV10 relaxation of a clean slab (96 atoms): 2,330 s on 16 vCPUs (Intel Xeon).", "PBEsol relaxation of a bulk metal in the DFT code (1 atoms): 7 s on 8 vCPUs (AMD EPYC).", "PBEsol relaxation of a clean slab, 2 runs (96 atoms): 336 to 835 s each on 16 vCPUs (AMD EPYC, AMD EPYC 9755).", "search for sites and paths on the learned potential PET-MAD-S v1.6.0 (97 atoms): 416 s on 8 vCPUs (Intel Xeon).", "PBEsol single points that steer the search in the DFT code, 8 runs (97 atoms): 14 to 34 s each on one H100.", "search for sites and paths on the learned potential PET-MAD-S v1.6.0, corrected to the DFT points so far, 2 runs (97 atoms): 332 to 336 s each on 8 vCPUs (Intel Xeon).", "PBEsol points that settle a minimum, and its search for lower states, in the DFT code, 4 runs (97 atoms): 38 to 68 s each on one H100.", "PBEsol points that settle a saddle, and its search for lower states, in the DFT code, 4 runs (97 atoms): 52 to 78 s each on one H100.", "PBEsol single point of a clean slab, with the search for lower states, in the DFT code (96 atoms): 1,041 s on 16 vCPUs (AMD EPYC).", "PBEsol states of a free atom in the DFT code (1 atoms): 15 s on 8 vCPUs (AMD EPYC).", "PBEsol single points for the adatom's vibrations in the DFT code, 6 runs (97 atoms): 44 to 69 s each on one H100.", "r²SCAN+rVV10 single point of a clean slab, with the search for lower states, in the DFT code (96 atoms): 1,230 s on 16 vCPUs (AMD EPYC 9755).", "r²SCAN+rVV10 states of a free atom in the DFT code (1 atoms): 35 s on 8 vCPUs (AMD EPYC).", "r²SCAN+rVV10 points that settle a minimum, and its search for lower states, in the DFT code, 4 runs (97 atoms): 70 to 107 s each on one H100.", "r²SCAN+rVV10 points that settle a saddle, and its search for lower states, in the DFT code, 4 runs (97 atoms): 65 to 179 s each on one H100.", "RPBE relaxation of a bulk metal in the DFT code (1 atoms): 12 s on 8 vCPUs (AMD EPYC).", "RPBE relaxation of a clean slab, 2 runs (96 atoms): 258 to 980 s each on 16 vCPUs (AMD EPYC 9755).", "RPBE single point of a clean slab, with the search for lower states, in the DFT code (96 atoms): 571 s on 16 vCPUs (AMD EPYC).", "RPBE states of a free atom in the DFT code (1 atoms): 13 s on 8 vCPUs (AMD EPYC).", "RPBE points that settle a minimum, and its search for lower states, in the DFT code, 4 runs (97 atoms): 43 to 61 s each on one H100.", "RPBE points that settle a saddle, and its search for lower states, in the DFT code, 4 runs (97 atoms): 57 to 70 s each on one H100."]}